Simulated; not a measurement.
{"formula": "RbAuSe", "space_group": "Cmcm", "property": "point defect", "of": {"defect": "N on Se's site"}, "method": {"name": "HSE06 supercell at one k-point, with the atoms held where r²SCAN+rVV10 left them after a search in PBEsol, and corrected for its size", "program": "VASP 6.6.1, with our DFT code for the band gap and the permittivities, and pydefect 0.10.1 for the correction"}, "notes": ["Charges from +1 to −1 were calculated, in a supercell of 48 atoms whose images lie 12.6 Å apart. There, at one mean-value k-point, away from Γ, VASP relaxed eight defect structures with PBEsol, and then, with r²SCAN+rVV10, the best at each charge that the defect held. A relaxation stops, often at its first step in the second functional, once it is predicted to gain under 4 meV more in the first or 8 meV in the second, and that gain is counted. One that runs out of steps may have up to 50 meV left. The size correction (after Kumagai and Oba) uses a static permittivity of 5.3 to 9.5 by axis.", "Only the nearest neighbours are listed, so longer bonds may be left out.", "The remaining notes are on the crystal's structure and ground state.", "The gap in r²SCAN+rVV10 is typically 20 to 30% too narrow, by our tests.", "With spin–orbit coupling a gap in r²SCAN+rVV10 is usually too narrow, so it needn't be nearer the real one than the gap without."], "caution": "Some of these results are doubtful; see the notes after them.", "values": {"host_band_gap_eV": 2.66, "stable_charges": [0, -1], "transition_levels": [{"charges": "0/-1", "above_valence_band_eV": 1.81, "below_conduction_band_eV": 0.85}]}, "structure": {"cell": {"a": 6.719, "b": 8.348, "c": 6.688}, "sites": [["Rb", "4c", 0, 0.3686, 0.25], ["Au", "4a", 0, 0, 0], ["Se", "4c", 0, 0.788, 0.25]], "relaxed_in": "r²SCAN+rVV10", "starting_structure": "a measured one from the Crystallography Open Database"}, "ground_state": {"method": "r²SCAN+rVV10", "program": "our DFT code", "energy_above_hull_meV_per_atom": 0, "magnetic_order": "none"}, "notes_on_the_results": {"notes": ["VASP then ran HSE06 on three of the defect's structures and on the perfect cell, with the atoms held. Those are the states that were stable in r²SCAN or might become so, and the hybrid hasn't tested any other charge. The valence-band top is the perfect cell's highest level, moved by r²SCAN's step from its k-point to the true top, and the gap of 2.7 eV is HSE06's by our DFT code. These values leave out spin–orbit coupling, which narrows the ground state's gap by 0.10 eV.", "As the Fermi level rises through the gap, the defect's charge goes from 0 to −1. (0/−1) lies 1.81 eV above the valence-band top and 0.85 eV below the conduction-band bottom. No positive state was found to be stable in the gap.", "Counting from the valence-band top, the study from r²SCAN+rVV10's energies, in the same gap, has (0/−1) at 1.69 eV.", "At a charge of −1, it has 2 Au at 2.03 Å and 2 Rb at 3.08 Å, where Se had 2 Au at 2.43 Å and 2 Rb at 3.43 Å, and lies 0.3 Å off the site. At a charge of 0, with one unpaired electron and 74% of the atoms' spin on one N, it has 2 Au at 2.00 Å and 2 Rb at 3.17 Å, where Se had 2 Au at 2.43 Å and 2 Rb at 3.43 Å, and lies 0.4 Å off the site.", "At a charge of +1 at least one starting structure didn't settle, or rearranged the whole cell, and is left out.", "HSE06 often makes so wide a gap too narrow, by a few tenths of an eV or, in the widest, by over 2 eV, so levels may lie further from one edge or both than is given, and one just inside the true gap may be missed."], "on_the_method": {"known_error": "Only two deep acceptors' levels were checked, which were 0.06 and 0.13 eV deeper than measured."}}, "run_times": {"this_property": ["Our DFT code, r²SCAN single point, 2 runs (6 atoms): 6 s (60 k-points) and 6 s (192 k-points) on 4 vCPUs (AMD EPYC).", "Our DFT code, r²SCAN single point with band energies, 4 runs (6 atoms, 60 k-points): from 6 s to 8 s (both of those: bands at 16 k-points) on 4 vCPUs (AMD EPYC), summing to 29 s.", "Our DFT code, HSE06 single point with band energies (6 atoms, 64 k-points, bands at 3 k-points): 50 s on 16 vCPUs (AMD EPYC).", "Our DFT code, r²SCAN single point with band energies (6 atoms, 108 k-points, bands at 4 k-points): 8 s on 4 vCPUs (AMD EPYC).", "Our DFT code, r²SCAN DFPT Γ-point phonons, permittivity and Born charges with their ground state (6 atoms, 72 k-points, further k-points of its own for the field's response): 24 s on 16 vCPUs (AMD EPYC).", "pydefect, finite-size charge corrections, 9 runs: 2 to 3 s each on 4 vCPUs (AMD EPYC), summing to 25 s.", "Its runs, timed or not, include those on the perfect crystal, and the semilocal search for the defect's structures."]}}